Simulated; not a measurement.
{"formula": "K2CuIn3Se6", "space_group": "C2/c", "property": "relaxed structure and ground state", "method": {"name": "PBEsol", "program": "VASP 6.6.1", "in_general": "The crystal is relaxed with density functional theory in VASP, a plane-wave PAW code, using PBEsol, a GGA functional, with spin. DFT starts from a learned potential's guess (PET-MAD or PET-OMat) where that lies near the starting structure, and from the starting structure too where the guess goes far. A few collinear magnetic orders are tried wherever a moment survives, and the relaxation keeps the starting symmetry unless such an order lowers it. All this is at 0 K, for perfectly ordered crystals, without zero-point energy, spin–orbit coupling, a Hubbard U or long-range dispersion forces. VASP gives the energies, forces and stresses, and our own optimiser moves the atoms and the cell, with the stress corrected for the finite cutoff."}, "values": {"volume_Å3_per_atom": 28.86, "density_g_per_cm3": 4.6, "formation_energy_eV_per_atom": -0.727, "band_gap_eV": 0.71, "least_direct_gap_eV": 0.71, "magnetic_order": "none"}, "structure": {"cell": {"a": 11.45, "b": 11.458, "c": 21.323, "beta": 97.94}, "sites": [["K", "8f", 0.0602, 0.1674, 0.0813], ["K", "8f", 0.147, 0.4596, 0.4187], ["Cu", "8f", 0.2503, 0.1861, 0.75], ["In", "4e", 0, 0.0622, 0.25], ["In", "4e", 0, 0.5649, 0.25], ["In", "8f", 0.0347, 0.1865, 0.8836], ["In", "8f", 0.2155, 0.436, 0.6158], ["Se", "8f", 0.0562, 0.3254, 0.5403], ["Se", "8f", 0.1036, 0.4202, 0.1799], ["Se", "8f", 0.1267, 0.0588, 0.6807], ["Se", "8f", 0.1395, 0.2073, 0.3199], ["Se", "8f", 0.1626, 0.3142, 0.8192], ["Se", "8f", 0.1641, 0.047, 0.9597]], "relaxed_in": "PBEsol", "starting_structure": "a measured one from the Crystallography Open Database", "before_relaxation": {"space_group": "C2/c", "cell": {"a": 11.445, "b": 11.495, "c": 21.263, "beta": 97.68}, "sites": [["K", "8f", 0.0791, 0.1844, 0.0826], ["K", "8f", 0.1632, 0.4406, 0.4174], ["Cu", "8f", 0.2488, 0.1874, 0.75], ["In", "4e", 0, 0.061, 0.25], ["In", "4e", 0, 0.5635, 0.25], ["In", "8f", 0.0342, 0.1876, 0.8851], ["In", "8f", 0.2164, 0.4371, 0.6147], ["Se", "8f", 0.0756, 0.309, 0.5404], ["Se", "8f", 0.1019, 0.4243, 0.1793], ["Se", "8f", 0.1211, 0.058, 0.6795], ["Se", "8f", 0.137, 0.2011, 0.3208], ["Se", "8f", 0.1568, 0.3178, 0.8204], ["Se", "8f", 0.1812, 0.0665, 0.9599]]}}, "measured": ["Measured at an unlisted temperature: a = 11.445 Å, b = 11.495 Å, c = 21.263 Å and β = 97.68° (Ma et al., Inorganic Chemistry, 2003; COD 4313155). The relaxed volume is 0.1% smaller. In the measured cell, the relaxed fractional coordinates put every atom within 0.30 Å of its measured place. One K atom's nearest Cu in the measured crystal lies at 4.10 Å, and in the relaxed one those two lie 4.28 Å apart. Either the calculation or the measurement may be at fault, since published coordinates are often much less sure than the cell."], "notes_on_the_results": {"notes": ["Relaxed K₂CuIn₃Se₆: space group C2/c, 48 atoms in the primitive cell, 28.86 Å³ per atom, 4.60 g/cm³", "Neighbours: K1 and K2 have 7 Se at 3.29 to 3.58 Å. Cu has 4 Se (1 at 2.39, 1 at 2.40 and 2 at 2.41 Å) [CuSe₄ tetrahedron, angles 104 to 119°]. In1, In2, In3 and In4 have 4 Se at 2.59 to 2.62 Å [InSe₄ tetrahedron, angles 101 to 117°]. Se1 and Se6 have 2 In at 2.59 Å (103° apart) and 3 K at 3.29 to 3.58 Å. Se2, Se3, Se4 and Se5 have 1 Cu at 2.39 to 2.41 Å, 2 In at 2.59 to 2.62 Å and 2 K at 3.35 to 3.57 Å. The shortest K–In distance is 3.94 Å.", "Formation energy: −0.727 eV per atom, from bcc K (space group Im-3m), fcc Cu (space group Fm-3m), tetragonal In (space group I4/mmm) and trigonal Se (space group P3_121).", "Magnetism: no moments survive from a start with parallel spins.", "Band gap (PBEsol): 0.71 eV, direct, at Γ."]}, "run_times": {"this_calculation": ["The learned potential PET-MAD, first guess at the structure, which DFT may not use (48 atoms): 8 s on 4 vCPUs (AMD EPYC).", "VASP, PBEsol single point, 3 runs (48 atoms): from 12 min (9 k-points, spin-polarised, light settings) to 42 min (16 k-points) on 32 vCPUs, summing to 85 min.", "The learned potential PET-OMat, finite-difference Hessian to precondition DFT's relaxation (48 atoms): 17 s on 4 vCPUs (AMD EPYC).", "VASP, PBEsol relaxation (48 atoms, 9 k-points, 8 steps): 55 min on 32 vCPUs (AMD EPYC).", "VASP, PBEsol single point with band energies (48 atoms, 16 k-points, bands at 56 k-points): 84 min on 32 vCPUs (AMD EPYC).", "Together these used 119 vCPU-hours."]}}